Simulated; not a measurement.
{"formula": "Mn2AlCr3Se8", "space_group": "R-3m", "property": "surface energy and band edges", "of": {"face": "(1 0 -1 1)", "termination": "half a plane of Cr, with Mn at 0.77 Å beneath it as cut"}, "method": {"name": "r²SCAN on a slab, with HSE06 for the band edges that are marked so", "program": "dft"}, "notes": ["The cut leaves half of one plane on each side, and a face that ends in a whole plane can have very different values.", "The cut breaks 6.1 Cr–Se (2.56 Å) and 4.1 Mn–Se (2.51 Å) bonds per nm², for the two new faces together.", "The slab is bare and stoichiometric. A learned potential (PET-OMat) chose its cut and starting positions, from which r²SCAN relaxed it, with its middle held.", "The remaining notes are on the crystal's structure and ground state.", "r²SCAN can choose the wrong magnetic order, or give one to a crystal that really has none."], "caution": "Some of these results are doubtful; see the notes after them.", "structure": {"cell": {"a": 7.558, "c": 18.407}, "sites": [["Mn", "6c", 0, 0, 0.3757], ["Al", "3a", 0, 0, 0], ["Cr", "9d", 0.5, 0, 0.5], ["Se", "6c", 0, 0, 0.2395], ["Se", "18h", 0.1523, 0.8477, 0.0868]], "relaxed_in": "r²SCAN", "starting_structure": "a calculated one, made by putting other elements into a structure from the Materials Project or the Crystallography Open Database and relaxing it with the learned potential PET-OMat", "slab": {"atoms": 84, "thickness_A": 18.5, "surface_cell": {"a": 7.53, "b": 13.07, "gamma": 90.3}}}, "values": {"surface_energy_J_per_m2": null, "ionisation_energy_eV": null, "electron_affinity_eV": null}, "ground_state": {"method": "r²SCAN", "program": "dft", "energy_above_hull_meV_per_atom": 7, "magnetic_order": "ferromagnetic"}, "notes_on_the_results": {"notes": ["The slab, or the cell that it's set against, may not have kept the crystal's state of spins and orbitals, since the slab has under a quarter of that cell's gap. So its figures are unreliable, and none is given as a value.", "The remaining notes are on the crystal's structure and ground state.", "The gap depends on the magnetic order: on the k-points of the final runs in r²SCAN, an order with opposed spins at +2.7 meV per Mn or Cr atom has a gap about 0.4 eV wider than the given order's.", "Without a U, the gap in r²SCAN of a compound with moments on an open d shell can be several times too narrow."], "on_the_method": {"known_error": "None applies, since it gives no value."}}, "run_times": {"this_property": ["The learned potential PET-OMat, first guess at the structure, which DFT may not use (14 atoms): 14 s on 4 vCPUs (AMD EPYC).", "The learned potential PET-OMat, screening and relaxations of candidate slabs, 3 runs (at most 96 atoms): from 91 s (1 face) to 5.2 min (13 faces) on 16 vCPUs (AMD EPYC), summing to 9.8 min.", "r²SCAN single point, 21 runs (spin-polarised): from 41 s (14 atoms, 704 k-points) to 22 min (84 atoms, 32 k-points, cell with vacuum) on 16 vCPUs, summing to 1.9 h.", "r²SCAN single point, 2 runs (14 atoms, spin-polarised): 60 s (96 k-points) and 2.1 min (112 k-points) on 4 vCPUs (Intel Xeon).", "r²SCAN relaxation in a fixed cell, 8 runs (spin-polarised, cell with vacuum): from 3.2 min (56 atoms, 6 k-points, 6 steps) to 8.2 min (84 atoms, 15 k-points, 6 steps) on 16 vCPUs (Intel Xeon), summing to 42 min.", "r²SCAN single point with band energies (84 atoms, 8 k-points, bands at 14 k-points, spin-polarised, cell with vacuum): 16 min on 16 vCPUs (Intel Xeon).", "r²SCAN single point with band energies, 2 runs (14 atoms, bands at 1 k-point, spin-polarised): 16 s (3×3×3 k-mesh) and 30 s (4×4×4 k-mesh) on 4 vCPUs (Intel Xeon).", "HSE06 single point with band energies, 2 runs (14 atoms, 3×3×3 k-mesh, bands at 4 k-points, spin-polarised): 79 to 91 s each on 16 vCPUs (Intel Xeon).", "PBEsol+U single point, 6 runs (14 atoms, 2×2×2 k-mesh, spin-polarised): 5 to 8 s each on 4 vCPUs, summing to 44 s.", "PBEsol+U search for the lowest filling of the orbitals (14 atoms, 2×2×2 k-mesh, spin-polarised, light settings): 33 s on 4 vCPUs (AMD EPYC).", "HSE06 single point, 3 runs (56 atoms, 6 k-points, spin-polarised, cell with vacuum): 14 to 34 min each on 16 vCPUs, summing to 68 min.", "Together these used 68 vCPU-hours.", "These runs were for 5 cuts of its faces together."]}}